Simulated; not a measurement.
{"formula": "C12H19BO4", "space_group": "P-1", "property": "effective masses", "method": {"name": "r²SCAN+rVV10 without spin–orbit coupling or phonons, as the bare bands' conductivity masses, averaged over each edge's carriers at 300 K", "program": "The DFT code and BoltzTraP2 26.3.1"}, "notes": ["A carrier's mass is the harmonic mean over directions.", "The distance to the next band is the least at one k-point, among the states within 0.1 eV of the edge.", "A density-of-states mass gives the effective density of states at 300 K, and can lie under the conductivity mass where a band isn't parabolic.", "Values are capped at 50 mₑ. A heavier mass is only rough, and the interpolation's noise can make it far too light.", "Coordinates of k are in the reciprocal axes of the conventional cell.", "The remaining notes are on the crystal's structure and ground state.", "In a crystal of molecules, the gap in r²SCAN+rVV10 was typically 35 to 45% narrower than by G₀W₀ in our tests."], "structure": {"cell": {"a": 7.768, "b": 8.607, "c": 9.205, "alpha": 101.93, "beta": 91.5, "gamma": 92.46}, "sites": [["C", "2i", 0.0083, 0.2048, 0.2125], ["C", "2i", 0.1, 0.7031, 0.8757], ["C", "2i", 0.1171, 0.2397, 0.4642], ["C", "2i", 0.1395, 0.7959, 0.0333], ["C", "2i", 0.1311, 0.3388, 0.6055], ["C", "2i", 0.1846, 0.0892, 0.438], ["C", "2i", 0.2115, 0.2851, 0.7199], ["C", "2i", 0.263, 0.0382, 0.557], ["C", "2i", 0.2797, 0.1343, 0.7008], ["C", "2i", 0.3082, 0.7829, 0.3991], ["C", "2i", 0.3768, 0.5096, 0.2671], ["C", "2i", 0.3821, 0.6279, 0.4154], ["H", "2i", 0.0212, 0.8215, 0.0935], ["H", "2i", 0.0314, 0.5898, 0.8782], ["H", "2i", 0.0573, 0.9091, 0.7821], ["H", "2i", 0.0768, 0.4546, 0.6214], ["H", "2i", 0.1339, 0.1819, 0.1627], ["H", "2i", 0.1729, 0.0127, 0.329], ["H", "2i", 0.1713, 0.7665, 0.3656], ["H", "2i", 0.2105, 0.9084, 0.0336], ["H", "2i", 0.2189, 0.7274, 0.094], ["H", "2i", 0.22, 0.6747, 0.8184], ["H", "2i", 0.2232, 0.3616, 0.8297], ["H", "2i", 0.245, 0.4851, 0.2212], ["H", "2i", 0.3086, 0.5791, 0.497], ["H", "2i", 0.3775, 0.8348, 0.3172], ["H", "2i", 0.4267, 0.3964, 0.28], ["H", "2i", 0.4421, 0.1428, 0.046], ["H", "2i", 0.4544, 0.5539, 0.1855], ["H", "2i", 0.4373, 0.8827, 0.7154], ["H", "2i", 0.4846, 0.3486, 0.5413], ["B", "2i", 0.3732, 0.0839, 0.834], ["O", "2i", 0.0327, 0.2994, 0.3596], ["O", "2i", 0.327, 0.8907, 0.5408], ["O", "2i", 0.3787, 0.1835, 0.9695], ["O", "2i", 0.4533, 0.9409, 0.8177]], "relaxed_in": "r²SCAN+rVV10", "starting_structure": "a measured one from the Crystallography Open Database"}, "values": {"electron_mass_mₑ": 13, "electron_masses_by_direction_mₑ": {"at 8° from [101]": 6.4, "at 18° from [10−1]": 13, "at 3° from the normal to the ac plane": "over 50"}, "electron_density_of_states_mass_mₑ": 10, "effective_density_of_conduction_states_at_300_K_per_cm3": 8.3e+20, "conduction_bottom_at": "zone-boundary point k = (0.5, −0.5, 0)", "distance_to_the_next_conduction_band_eV": 0.01, "hole_mass_mₑ": 5.3, "hole_masses_by_direction_mₑ": {"along a": 2.0, "at 7° from c": 26, "at 6° from the normal to the ac plane": "over 50"}, "hole_density_of_states_mass_mₑ": 7.0, "effective_density_of_valence_states_at_300_K_per_cm3": 4.7e+20, "valence_top_at": "zone-boundary point k = (0.5, −0.5, 0)", "distance_to_the_next_valence_band_eV": 0.35}, "ground_state": {"method": "r²SCAN+rVV10", "program": "dft", "energy_above_hull_meV_per_atom": 144, "magnetic_order": "none"}, "notes_on_the_results": {"notes": ["Electrons, whose edge lies at the zone-boundary point k = (0.5, −0.5, 0): 6.39 mₑ at 8° from [101], 13.2 at 18° from [10−1] and 130 at 3° from the normal to the ac plane, with a harmonic mean of 12.5. Their density-of-states mass, with all bands and valleys, is 10.3 mₑ. At the edge's own wavevector, the next band lies 0.19 eV higher. Among the states within 0.1 eV of the edge, that vertical distance falls to about 0.01 eV.", "Holes, whose edge lies at the zone-boundary point k = (0.5, −0.5, 0): 1.96 mₑ along a, 25.7 at 7° from c and 79 at 6° from the normal to the ac plane, with a harmonic mean of 5.34. Their density-of-states mass, with all bands and valleys, is 7.02 mₑ. At the edge's own wavevector, the next band lies 0.45 eV lower. Among the states within 0.1 eV of the edge, that vertical distance falls to about 0.35 eV.", "The remaining notes are on the crystal's structure and ground state.", "Its volume ends 6% smaller than in the measured structure from which it began. The calculation leaves out thermal and zero-point expansion."], "on_the_method": {"known_error": "We have no test on crystals of molecules or on bands as narrow as its electrons' and holes', whose masses depend strongly on the functional, and whose real carriers often hop as small polarons."}}, "run_times": {"this_property": ["r²SCAN+rVV10 single point with band energies, 5 runs (72 atoms, 18 k-points): from 8 s (bands at 1 k-point) to 93 s (bands at 320 k-points) on 16 vCPUs, summing to 3.6 min.", "BoltzTraP2, band interpolation and Boltzmann transport (72 atoms, 4 bands, 314 irreducible k-points): 2 s on 4 vCPUs (AMD EPYC).", "Together these used 58 vCPU-minutes."]}}